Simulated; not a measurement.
{"material": "amorphous SiO₂/largely crystalline HfO₂ with an oxide layer of 75% Rb and 25% Ga", "family": "dipole layers between amorphous silica and largely crystalline hafnia", "design": {"dopant": "Ga", "codopant": "Rb", "share": 75}, "added_cations_1e14_per_cm2": {"Ga": 1.81, "Rb": 5.44}, "method": "Learned potentials made this structure. NEP89 quenched the two films, and PET-MAD relaxed them, and then, with every mass set to 25 u, melted the middle of the stack at 5000 K, held it at 3200 K for 4.5 ps, cooled it to 1400 K in 9 ps and then to 100 K, and relaxed it. r²SCAN at 500 eV (PAW, Γ point, dipole correction) then relaxed it for up to 12 steps, towards 0.12 eV/Å. Atoms tagged 0 stayed where the potentials put them, and those tagged 2 moved as one body. The undoped stacks' and crystalline oxides' values were calculated beforehand in the DFT code, with the same PAW files. A threshold shift is the vacuum step of a blank, which is the same stack with a layer of HfO₂, less this stack's.", "check_against_measurements": "This method missed its check: for six elements, differences between mean shifts were 0.32 V off, where 0.25 was allowed and predicting no change gives 0.44. That supports a large change's direction, and not its size. The other quantities are unchecked. No measured shift was compared for Ga. No measured shift was compared for Rb.", "limits": "There is no silicon channel, gate metal or fixed charge, and the layer was put at the interface by hand. The potentials have no explicit long-range electrostatics. PET-MAD's energies favour large dipoles more than r²SCAN's do, so it probably exaggerates differences between layers. The slab's free faces can set its gap. The melt's height is fixed by an assumed volume for each oxide, which the added thickness mostly repeats.", "note": "This is one small glass. Its step scatters from glass to glass by 0.6 to 1.2 V, depending on the layer, so only the mean of many is a prediction. A state's shares are as the DFT code divides it among the atoms, and another division would give other shares.", "zero_of_the_shifts": "The blank only adds HfO₂ to HfO₂, which should shift nothing, yet its vacuum step lies 0.26 ± 0.05 V from that of the stack with no layer, for an unknown cause. So the zero of these shifts is unsure by about that much, and those from the blank were mostly more negative than the measured ones.", "threshold_shift_of_all_cells_V": {"mean": -1.394, "standard_error": 0.114, "cells": 125, "mean_from_the_stack_with_no_layer": -1.127}, "r2SCAN": {"vacuum_step_hafnia_less_silica_eV": -0.907, "slab_gap_eV": 3.861, "highest_filled_state_shares": {"Si": 0.0, "O": 0.94, "Hf": 0.05, "Rb": 0.01, "Ga": 0.0}, "lowest_empty_state_shares": {"Si": 0.02, "O": 0.43, "Hf": 0.1, "Rb": 0.42, "Ga": 0.02}, "threshold_shift_V": -0.566, "largest_force_left_eV_per_angstrom": 0.092, "dopants": {"Ga": {"effective_coordination_number": 4.53, "oxygen_bond_angstrom": 1.915, "share_of_its_oxygens_on_Si": 0.1, "share_of_its_oxygens_on_Hf": 1.0}, "Rb": {"effective_coordination_number": 4.32, "oxygen_bond_angstrom": 2.893, "share_of_its_oxygens_on_Si": 0.42, "share_of_its_oxygens_on_Hf": 0.67}}, "Si_O_Si_bridges": 46, "oxygens_on_one_Si": 5, "O_O_bonds": 0}, "structure_from_the_learned_potentials": {"cell_angstrom": [10.5, 10.5, 29.0], "elements": "Si Si O O O O O Si O O Si O O O Si O O O Si O O Si Si O O O O Si O O O O Si O Si O Si O Si O O O O O Si O Si Si Si O O Si Si O O O O O O Si O O O O O Si O Si Si O Si O O O O Hf O Hf Hf Hf O O O O O O Hf Hf Hf O O O Hf Hf Hf O O O O O Hf O O O O Hf Hf O O Hf O Hf O O O Hf Hf O O O Hf Hf O O Hf O Hf Hf O Hf O Hf O O O O O O O O O O O O Rb O O Rb Ga Rb Rb O Rb Rb Ga O O O", "tags": "00011101010000001100100100011011000111101101111110000000010110110001011022212212211211211212211211212222111122221212121212111122212211111111222211111111111111", "positions_angstrom": [[7.484, 8.54, 6.066], [7.099, 0.85, 6.055], [1.597, 6.34, 5.724], [5.966, 0.19, 12.138], [5.207, 3.83, 11.732], [8.417, 0.006, 11.313], [4.735, 9.194, 8.733], [1.588, 8.53, 11.344], [6.748, 2.186, 5.188], [0.913, 1.129, 10.855], [2.865, 2.581, 6.191], [6.34, 3.605, 7.299], [8.898, 7.745, 6.113], [1.711, 3.65, 5.754], [1.023, 4.974, 6.365], [5.766, 0.5, 6.954], [2.656, 4.129, 12.202], [7.787, 4.597, 11.982], [5.43, 6.338, 5.83], [4.28, 2.982, 5.551], [7.132, 2.31, 10.846], [6.027, 9.98, 8.205], [9.657, 0.68, 7.885], [9.873, 3.171, 11.335], [5.428, 6.012, 7.445], [2.886, 7.628, 7.681], [1.308, 4.886, 7.967], [3.674, 3.516, 11.15], [9.474, 5.43, 10.136], [9.919, 5.189, 6.174], [6.629, 0.204, 9.486], [10.277, 5.533, 12.678], [6.574, 5.019, 8.082], [10.076, 2.051, 8.679], [5.82, 3.424, 5.758], [1.424, 3.368, 9.868], [6.939, 0.68, 11.014], [3.454, 1.868, 11.191], [0.766, 6.606, 13.525], [6.456, 7.503, 5.4], [3.663, 4.242, 9.662], [0.9, 7.191, 10.485], [7.07, 8.876, 7.614], [1.747, 7.611, 12.724], [6.678, 3.839, 11.021], [6.552, 4.724, 9.664], [9.385, 4.721, 11.576], [2.218, 0.931, 11.829], [9.366, 9.484, 10.506], [3.097, 2.569, 7.79], [2.08, 8.963, 5.595], [1.762, 10.338, 6.425], [2.645, 7.499, 6.076], [8.332, 1.097, 7.075], [2.472, 10.2, 7.869], [7.482, 9.965, 5.254], [10.321, 6.966, 8.124], [2.712, 8.664, 10.1], [4.007, 6.961, 5.387], [10.046, 6.898, 9.731], [2.514, 9.882, 12.088], [2.395, 1.121, 5.67], [9.588, 10.037, 9.0], [8.857, 7.95, 10.229], [0.201, 0.15, 6.754], [9.241, 6.435, 7.003], [7.943, 5.784, 7.694], [0.211, 2.391, 10.154], [3.154, 8.936, 8.602], [0.156, 9.343, 11.447], [2.398, 3.826, 8.697], [5.884, 4.93, 5.102], [5.585, 4.152, 21.882], [5.588, 7.652, 21.875], [8.113, 0.658, 22.076], [0.259, 7.882, 19.814], [8.11, 7.656, 22.073], [4.329, 0.652, 23.459], [5.464, 0.586, 19.757], [9.579, 4.154, 23.471], [2.859, 7.649, 22.066], [1.189, 7.761, 18.009], [4.178, 6.305, 19.693], [0.338, 0.665, 21.878], [8.993, 8.929, 16.679], [1.186, 5.877, 20.06], [4.33, 4.15, 23.464], [9.774, 3.978, 16.589], [10.052, 7.254, 16.693], [5.619, 2.404, 23.839], [9.314, 0.673, 18.268], [0.334, 4.152, 21.888], [9.579, 7.655, 23.46], [1.641, 3.478, 13.812], [0.288, 3.837, 19.714], [3.179, 2.398, 23.893], [1.462, 9.522, 20.218], [6.776, 0.547, 18.206], [0.37, 9.406, 23.822], [6.322, 4.408, 18.257], [1.747, 9.402, 22.355], [0.337, 7.651, 21.877], [2.863, 0.655, 22.068], [3.18, 9.4, 23.88], [9.456, 2.334, 20.201], [0.133, 0.683, 19.844], [4.991, 4.084, 19.645], [8.172, 2.821, 16.658], [8.429, 5.91, 23.892], [9.582, 0.656, 23.462], [5.59, 0.662, 21.88], [1.743, 2.402, 22.368], [9.167, 7.212, 18.73], [5.618, 9.403, 23.826], [3.154, 4.274, 18.576], [6.995, 5.904, 22.364], [8.07, 2.321, 18.628], [8.11, 4.155, 22.085], [0.374, 2.934, 17.903], [3.18, 5.905, 23.89], [5.567, 7.782, 19.762], [6.998, 9.406, 22.363], [1.507, 2.268, 20.237], [8.991, 4.388, 18.807], [8.13, 9.384, 18.44], [4.369, 2.181, 19.443], [4.328, 7.649, 23.454], [1.742, 5.899, 22.367], [8.432, 9.405, 23.891], [2.63, 6.144, 18.467], [0.369, 5.907, 23.838], [6.995, 2.406, 22.369], [4.471, 9.417, 19.166], [9.458, 9.429, 19.992], [6.683, 7.724, 18.1], [0.948, 5.425, 16.93], [6.837, 9.395, 20.279], [3.604, 6.393, 16.664], [10.461, 7.352, 14.699], [6.832, 6.06, 20.252], [8.431, 2.404, 23.898], [5.618, 5.903, 23.831], [0.371, 2.402, 23.841], [2.859, 4.151, 22.082], [2.699, 1.809, 17.478], [6.758, 2.389, 20.213], [8.685, 5.765, 16.572], [5.162, 8.143, 11.416], [7.743, 5.826, 18.598], [9.577, 0.471, 14.726], [4.89, 1.737, 13.85], [2.989, 3.524, 15.281], [6.179, 4.827, 15.616], [4.709, 8.804, 16.344], [2.501, 5.205, 15.884], [10.438, 3.357, 14.816], [1.812, 5.577, 14.222], [1.905, 1.577, 13.299]]}, "structure_after_r2SCAN": {"cell_angstrom": [10.5, 10.5, 29.0], "elements": "Si Si O O O O O Si O O Si O O O Si O O O Si O O Si Si O O O O Si O O O O Si O Si O Si O Si O O O O O Si O Si Si Si O O Si Si O O O O O O Si O O O O O Si O Si Si O Si O O O O Hf O Hf Hf Hf O O O O O O Hf Hf Hf O O O Hf Hf Hf O O O O O Hf O O O O Hf Hf O O Hf O Hf O O O Hf Hf O O O Hf Hf O O Hf O Hf Hf O Hf O Hf O O O O O O O O O O O O Rb O O Rb Ga Rb Rb O Rb Rb Ga O O O", "tags": "00011101010000001100100100011011000111101101111110000000010110110001011022212212211211211212211211212222111122221212121212111122212211111111222211111111111111", "positions_angstrom": [[7.484, 8.54, 6.066], [7.099, 0.85, 6.055], [1.597, 6.34, 5.724], [5.938, 0.276, 12.133], [5.212, 3.796, 11.716], [8.381, -0.015, 11.304], [4.735, 9.194, 8.733], [1.55, 8.525, 11.344], [6.748, 2.186, 5.188], [0.917, 1.12, 10.837], [2.865, 2.581, 6.191], [6.34, 3.605, 7.299], [8.898, 7.745, 6.113], [1.711, 3.65, 5.754], [1.023, 4.974, 6.365], [5.766, 0.5, 6.954], [2.66, 4.111, 12.213], [7.779, 4.579, 11.969], [5.43, 6.338, 5.83], [4.28, 2.982, 5.551], [7.166, 2.319, 10.785], [6.027, 9.98, 8.205], [9.657, 0.68, 7.885], [9.885, 3.167, 11.342], [5.428, 6.012, 7.445], [2.886, 7.628, 7.681], [1.308, 4.886, 7.967], [3.67, 3.5, 11.154], [9.476, 5.413, 10.132], [9.919, 5.189, 6.174], [6.621, 0.203, 9.484], [10.239, 5.522, 12.695], [6.574, 5.019, 8.082], [10.076, 2.051, 8.679], [5.82, 3.424, 5.758], [1.418, 3.365, 9.864], [6.932, 0.705, 11.003], [3.451, 1.852, 11.169], [0.719, 6.599, 13.558], [6.456, 7.503, 5.4], [3.655, 4.235, 9.667], [0.872, 7.184, 10.498], [7.07, 8.876, 7.614], [1.67, 7.62, 12.741], [6.675, 3.832, 11.003], [6.544, 4.729, 9.657], [9.374, 4.71, 11.575], [2.216, 0.932, 11.818], [9.34, 9.474, 10.496], [3.097, 2.569, 7.79], [2.08, 8.963, 5.595], [1.762, 10.338, 6.425], [2.645, 7.499, 6.076], [8.332, 1.097, 7.075], [2.472, 10.2, 7.869], [7.482, 9.965, 5.254], [10.321, 6.966, 8.124], [2.672, 8.654, 10.084], [4.007, 6.961, 5.387], [10.032, 6.885, 9.73], [2.489, 9.875, 12.057], [2.395, 1.121, 5.67], [9.581, 10.036, 8.996], [8.84, 7.941, 10.205], [0.201, 0.15, 6.754], [9.241, 6.435, 7.003], [7.943, 5.784, 7.694], [0.212, 2.385, 10.156], [3.154, 8.936, 8.602], [0.118, 9.343, 11.448], [2.394, 3.822, 8.703], [5.884, 4.93, 5.102], [5.459, 3.995, 21.944], [5.461, 7.496, 21.937], [7.987, 0.502, 22.138], [0.163, 7.731, 19.877], [7.984, 7.5, 22.135], [4.203, 0.495, 23.521], [5.354, 0.427, 19.821], [9.452, 3.998, 23.533], [2.733, 7.492, 22.128], [1.094, 7.616, 18.072], [4.088, 6.142, 19.77], [0.212, 0.508, 21.94], [8.909, 8.786, 16.74], [1.081, 5.716, 20.11], [4.204, 3.993, 23.526], [9.694, 3.839, 16.618], [9.975, 7.116, 16.754], [5.492, 2.247, 23.901], [9.202, 0.529, 18.321], [0.208, 3.995, 21.95], [9.453, 7.498, 23.522], [1.576, 3.463, 13.807], [0.164, 3.684, 19.778], [3.053, 2.241, 23.956], [1.348, 9.37, 20.278], [6.659, 0.394, 18.25], [0.244, 9.25, 23.884], [6.236, 4.229, 18.32], [1.621, 9.246, 22.417], [0.21, 7.494, 21.939], [2.737, 0.498, 22.13], [3.054, 9.243, 23.942], [9.328, 2.179, 20.242], [0.018, 0.533, 19.908], [4.913, 3.9, 19.702], [8.101, 2.675, 16.695], [8.303, 5.753, 23.954], [9.456, 0.499, 23.524], [5.463, 0.505, 21.942], [1.617, 2.245, 22.43], [9.075, 7.066, 18.784], [5.492, 9.246, 23.888], [3.089, 4.122, 18.595], [6.869, 5.748, 22.426], [7.955, 2.177, 18.662], [7.984, 3.999, 22.147], [0.283, 2.811, 17.948], [3.054, 5.748, 23.952], [5.475, 7.621, 19.834], [6.871, 9.25, 22.425], [1.382, 2.118, 20.292], [8.899, 4.253, 18.85], [8.034, 9.242, 18.496], [4.262, 2.003, 19.447], [4.201, 7.493, 23.516], [1.616, 5.743, 22.429], [8.305, 9.249, 23.953], [2.553, 5.98, 18.544], [0.243, 5.75, 23.9], [6.868, 2.249, 22.432], [4.375, 9.25, 19.253], [9.356, 9.278, 20.04], [6.582, 7.554, 18.156], [0.849, 5.305, 16.932], [6.742, 9.236, 20.331], [3.512, 6.301, 16.748], [10.407, 7.314, 14.747], [6.74, 5.896, 20.308], [8.305, 2.248, 23.96], [5.492, 5.747, 23.893], [0.244, 2.245, 23.903], [2.733, 3.994, 22.144], [2.603, 1.689, 17.451], [6.63, 2.245, 20.265], [8.606, 5.631, 16.609], [5.065, 8.276, 11.492], [7.661, 5.692, 18.66], [9.552, 0.264, 14.703], [4.904, 1.804, 13.914], [2.902, 3.482, 15.275], [6.072, 4.86, 15.747], [4.616, 8.761, 16.542], [2.409, 5.152, 15.913], [10.388, 3.276, 14.825], [1.777, 5.567, 14.229], [1.909, 1.57, 13.286]]}, "run_times": ["melt and quench of 2 cells with the learned potential PET-MAD, 64 runs (158 atoms): 2,617 to 5,335 s each on 4 vCPUs (AMD EPYC, Intel Xeon).", "r²SCAN relaxation, 125 runs (158 atoms): 124 to 1,173 s each on 16 vCPUs (AMD EPYC, Intel Xeon).", "HSE06 single point, 4 runs (158 atoms): 615 to 832 s each on 16 vCPUs (Intel Xeon)."]}